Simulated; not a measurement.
{"formula": "LuVO4", "space_group": "I4_1/amd", "property": "the gap in a hybrid whose share of exact exchange follows the crystal's screening", "method": {"name": "a dielectric-dependent hybrid, starting from the crystal as relaxed in r²SCAN", "program": "dft", "run_in": "DD-r²SCANH with spin–orbit coupling", "in_general": "DD-r²SCANH is r²SCAN with a share 1/ε∞ of exact exchange at every range. Elements beyond Ni bring spin–orbit coupling, except beside some lanthanides. Zero-point motion, narrowing wide gaps by up to 1 eV, is omitted. Allowing for both, over 39 solids (Riemelmoser et al., 2026, Nat. Commun. 17, 8323) its mean error was 0.1 eV for gaps under 4.5 eV and 0.4 above. HSE06 rivals it only below 2 eV. The DFT code gives the permittivity and the levels, and our own scripts find the band edges among them.", "caveats": ["This hybrid has no fitted number, but its authors chose r²SCAN as its base by agreement with measured band gaps, and this crystal may have been among those compared."]}, "notes": ["The DFT code calculated the crystal as relaxed in r²SCAN, with no atom moved, in the dielectric-dependent hybrid DD-r²SCANH, which here is r²SCAN with 24.1% exact exchange at every range."], "values": {"band_gap_by_DD-r²SCANH_in_eV": 5.45, "excess_of_the_least_direct_gap_over_the_band_gap_by_DD-r²SCANH_in_eV": 0, "electronic_permittivity_by_r²SCAN": 4.14}, "structure": {"origin_choice": 2, "cell": {"a": 7.016, "c": 6.215}, "sites": [["Lu", "4a", 0, 0.75, 0.125], ["V", "4b", 0, 0.25, 0.375], ["O", "16h", 0, 0.0631, 0.1996]], "relaxed_in": "r²SCAN", "starting_structure": "a measured one from the Crystallography Open Database"}, "notes_on_the_results": {"notes": ["That share is the inverse of the electronic permittivity, which by perturbation theory in r²SCAN is 4.14, the mean of the principal values 3.90, 3.90 and 4.63.", "Band gap in DD-r²SCANH, with spin–orbit coupling: 5.45 eV, direct, at Γ. Without the coupling the band gap is the same."]}, "run_times": {"this_calculation": ["r²SCAN DFPT permittivity and Born charges with their ground state (12 atoms, 4×4×4 k-mesh, 4×4×4 k-mesh for the density and further k-points of its own for the field's response): 43 s on 4 vCPUs (Intel Xeon).", "r²SCAN-based global hybrid single point (12 atoms, 32 k-points): 25 s on 16 vCPUs (Intel Xeon).", "r²SCAN+SOC single point with band energies (12 atoms, 45 k-points, with a search for the band edges over many further k-points): 12 s on 16 vCPUs (AMD EPYC).", "r²SCAN-based global hybrid+SOC single point (12 atoms, 32 k-points): 89 s on 16 vCPUs (AMD EPYC).", "Together these used 36 vCPU-minutes."]}}